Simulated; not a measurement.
{"reaction": "GaCl(OiPr)2 → Ga(OiPr)2 + Cl", "what": "Loss of Cl from chlorodiisopropoxogallium as a radical, in the gas", "ligands": {"OiPr": "isopropoxo"}, "about": "Each species is calculated as one uncharged molecule in vacuum, in its lowest form found, whatever its form in a real solid, liquid or vapour. Molecules are chosen to fill series, and some have never been made.", "series": ["Loss of Cl from MCl(OiPr)2 as a radical, in the gas", "Loss of X from Ga(OiPr)2X as a radical, in the gas", "Loss of Cl from GaClZ2 as a radical, in the gas", "Loss of Cl from GaClₙ(OiPr)₃₋ₙ as a radical, in the gas"], "method": {"program": "The DFT code, in Gaussian basis sets, with all electrons and scalar relativity (X2C).", "structures": "Shapes, conformers and spins were searched with the learned potential OrbMol-v2. The lowest few of each spin were then relaxed in PBE0-D3(BJ), which also gave the harmonic vibrations. That used x2c-TZVPPall on C and H, and the energies' basis on other atoms.", "energies": "Single points on those structures, each with a search for lower electronic states, in x2c-TZVPPall (quadruple zeta from K on) with added diffuse functions, and with no counterpoise correction. Open shells are unrestricted, and so is a singlet where that lowers it. Each species has the spin that is lowest in ωB97M-V, which is the main method. ωB97M(2) is a double hybrid.", "CCSD(T)": "On restricted Hartree–Fock orbitals, in x2c-TZVPPall, plus MP2's change on going to x2c-QZVPPall with added diffuse functions. Hf to Hg instead have cc-pwCVTZ-PP and cc-pwCVQZ-PP, with core potentials. The valence is correlated, with any shells just under it, and the rest is frozen. It isn't extrapolated to a complete basis.", "thermal_terms": "An ideal gas at 1 bar, of rigid rotors with PBE0-D3(BJ)'s unscaled harmonic vibrations. The entropy of modes under about 100 cm⁻¹ is damped by Grimme's formula. Only one conformer counts, so entropies and free energies of floppy molecules are rough. All the methods share these terms, and the spin–orbit shift.", "charges_and_bond_orders": "Intrinsic charges and spin populations come from the DFT code's own form of intrinsic atomic orbitals, and bond orders are Wiberg–Mayer indices in similar orbitals.", "spin_orbit_coupling": "Only degenerate radicals' first-order lowering is counted, from their PBE0 orbitals, or for a free atom from the DFT code's built-in PBE atom."}, "check_against_measurements": "This reaction counts as unchecked, as the check had too few cases like it. On 36 measured main-group bond enthalpies (nearly all to H, halogens or alkyls, and none of them to Ga or In), ωB97M-V is off by a mean of 10 kJ/mol (3.1%), and passes the marks that were set beforehand.", "check_of_the_search": "Of 139 random reactions that were searched again, with 2.5 times the effort and other random starts, 0 of 263 species and 2 of 32 saddles came out over 4 kJ/mol lower. The largest fall in a barrier was 41 kJ/mol (13%). The reaction enthalpies moved by a mean of 0.1 kJ/mol (0.04%). That leaves out 1 whose repeat hadn't ended.", "products_less_reactants": {"enthalpy_at_298_K_kJ_per_mol": {"ωB97M-V": 423.4, "PBE0-D3(BJ)": 414.7, "r²SCAN-D4": 412.8, "ωB97M(2)": 426.2, "CCSD(T)": 426.3}, "agreement": "The 5 values agree on its sign. They span 13 kJ/mol, or 3% of ωB97M-V's.", "its_parts_kJ_per_mol": {"ωB97M-V electronic energy": 431.7, "spin–orbit shift": -3.7, "PBE0-D3(BJ) zero-point energy": -7.0, "heating to 298 K": 2.3}, "PBE0-D3(BJ)_entropy_at_298_K_J_per_mol_K": 129, "ωB97M-V_Gibbs_energy_at_1_bar_kJ_per_mol": {"298 K": 385, "500 K": 358, "700 K": 331}, "D3(BJ)_dispersion's_part_of_PBE0's_value_kJ_per_mol": 7.5}, "the_broken_bond_in_PBE0-D3(BJ)": {"ligand": "Cl", "distances_Å": {"Ga–Cl": 2.12}, "bond_order": 0.98, "relaxed_force_constant_N_per_m": 248, "ligand's_intrinsic_charge_e": -0.31, "ligand's_Bader_charge_e": -0.58, "electronic_energy_to_part_the_unrelaxed_fragments_kJ_per_mol": 431, "their_relaxation_afterwards_kJ_per_mol": {"the rest": -9, "the ligand": 0}}, "ceilings_on_the_rate": {"method": "A rough ceiling, as no path was searched: the equilibrium constant, times the rate at which the two products would rejoin if every collision of hard spheres 5 Å across did so, and at most kT/h. A barrier to rejoining, a change of spin or the need to line up makes the real rate lower, perhaps by powers of ten. It's the forward rate alone, in the high-pressure limit, so a small molecule at a reactor's pressure can be far slower, and a surface far faster. The rates aren't checked against measurements, and an error of 10 kJ/mol changes one 8-fold at 300 °C. The methods share their entropies, whose error can be tenfold too, and isn't in the spread.", "200 °C": {"log10_of_the_rate_per_s": {"ωB97M-V": -30.1, "PBE0-D3(BJ)": -29.1, "r²SCAN-D4": -28.9, "ωB97M(2)": -30.4, "CCSD(T)": -30.4}, "spread_across_methods_in_powers_of_ten": 1.5, "in_ωB97M-V": {"set_by": "the products' parting", "ΔH_kJ_per_mol": 424, "log10_of_the_prefactor_of_exp(−ΔH/RT)_per_s": 16.7}}, "300 °C": {"log10_of_the_rate_per_s": {"ωB97M-V": -21.9, "PBE0-D3(BJ)": -21.2, "r²SCAN-D4": -21.0, "ωB97M(2)": -22.2, "CCSD(T)": -22.2}, "spread_across_methods_in_powers_of_ten": 1.2, "in_ωB97M-V": {"set_by": "the products' parting", "ΔH_kJ_per_mol": 424, "log10_of_the_prefactor_of_exp(−ΔH/RT)_per_s": 16.7}}, "400 °C": {"log10_of_the_rate_per_s": {"ωB97M-V": -16.2, "PBE0-D3(BJ)": -15.5, "r²SCAN-D4": -15.4, "ωB97M(2)": -16.4, "CCSD(T)": -16.5}, "spread_across_methods_in_powers_of_ten": 1.0, "in_ωB97M-V": {"set_by": "the products' parting", "ΔH_kJ_per_mol": 424, "log10_of_the_prefactor_of_exp(−ΔH/RT)_per_s": 16.6}}}, "species": [{"species": "GaCl(OiPr)2", "name": "chlorodiisopropoxogallium", "formula": "C6H14ClGaO2", "spin": "singlet", "starts_relaxed": {"by the learned potential": 36, "by DFT, until clearly higher": 3}, "in_PBE0-D3(BJ)": {"bonds_to_the_centre": [{"ligand": "Cl", "count": 1, "distances_Å": {"Ga–Cl": 2.12}, "bond_order": 0.98, "relaxed_force_constant_N_per_m": 248, "ligand's_intrinsic_charge_e": -0.31}, {"ligand": "OiPr", "count": 2, "distances_Å": {"Ga–O": 1.755}, "bond_order": 0.89, "relaxed_force_constant_N_per_m": 396, "ligand's_intrinsic_charge_e": -0.37}], "angles_degrees": {"Cl–Ga–O": [117, 120], "O–Ga–O": [123]}, "centre's_charge_e": {"intrinsic": 1.08, "Bader": 1.79}, "dipole_moment_D": 2.13, "highest_filled_level_eV": -8.0, "orbital_gap_eV": 7.0, "zero_point_energy_kJ_per_mol": 519.5, "entropy_at_298_K_J_per_mol_K": 498, "strongest_harmonic_infrared_bands_[cm⁻¹,km/mol]": [[1004, 98], [1013, 126], [1150, 163], [1169, 99], [3133, 102]], "atoms_Å": "Ga 0.000 0.000 0.000; Cl -1.290 0.984 1.365; C 0.425 -2.123 -2.461; C 0.666 -2.511 -1.016; C 2.129 -2.411 -0.632; O -0.149 -1.744 -0.136; H -0.637 -2.194 -2.703; H 0.762 -1.098 -2.642; H 0.975 -2.781 -3.137; H 0.332 -3.544 -0.866; H 2.268 -2.683 0.415; H 2.494 -1.390 -0.785; H 2.738 -3.079 -1.244; C 2.210 2.575 0.448; C 1.327 2.341 -0.760; C 1.932 2.901 -2.029; O 1.134 0.944 -0.966; H 3.174 2.079 0.311; H 2.388 3.642 0.601; H 1.742 2.183 1.354; H 0.357 2.825 -0.586; H 1.279 2.712 -2.882; H 2.897 2.430 -2.224; H 2.083 3.979 -1.941"}}, {"species": "Ga(OiPr)2", "name": "diisopropoxogallium", "formula": "C6H14GaO2", "spin": "doublet", "⟨S²⟩_in_ωB97M-V": 0.755, "starts_relaxed": {"by the learned potential": 44, "by DFT, until clearly higher": 3}, "in_PBE0-D3(BJ)": {"bonds_to_the_centre": [{"ligand": "OiPr", "count": 2, "distances_Å": {"Ga–O": 1.798}, "bond_order": 0.93, "relaxed_force_constant_N_per_m": 297, "ligand's_intrinsic_charge_e": -0.36}], "angles_degrees": {"O–Ga–O": [109]}, "centre's_charge_e": {"intrinsic": 0.71, "Bader": 1.18}, "centre's_intrinsic_spin_population": 0.64, "dipole_moment_D": 1.95, "highest_filled_level_eV": -5.93, "orbital_gap_eV": 2.98, "zero_point_energy_kJ_per_mol": 512.6, "entropy_at_298_K_J_per_mol_K": 462, "strongest_harmonic_infrared_bands_[cm⁻¹,km/mol]": [[1003, 143], [1160, 110], [1193, 194], [3110, 156], [3134, 79]], "atoms_Å": "Ga 0.000 0.000 0.000; C -1.622 -0.147 2.943; C -0.453 0.791 2.706; C 0.847 0.227 3.250; O -0.337 1.141 1.347; H -1.435 -1.113 2.461; H -1.775 -0.327 4.010; H -2.538 0.274 2.528; H -0.660 1.735 3.227; H 1.672 0.912 3.051; H 1.071 -0.733 2.773; H 0.785 0.060 4.328; C 1.689 -0.258 -2.904; C 0.300 0.348 -2.819; C -0.778 -0.647 -3.207; O 0.056 0.907 -1.551; H 1.914 -0.592 -3.919; H 2.442 0.471 -2.604; H 1.763 -1.126 -2.240; H 0.252 1.194 -3.517; H -1.766 -0.192 -3.121; H -0.645 -0.995 -4.234; H -0.741 -1.521 -2.548"}}, {"species": "Cl", "name": "chlorine atom", "formula": "Cl", "smiles": "[Cl]", "spin": "doublet", "⟨S²⟩_in_ωB97M-V": 0.752}], "run_times": ["search over shapes, conformers and spins, with the learned potential OrbMol-v2, 2 runs (23 to 24 atoms): 134 to 151 s each on 4 vCPUs (AMD EPYC).", "PBE0-D3(BJ) relaxations and vibrations, in the DFT code, 2 runs (23 to 24 atoms): 461 to 481 s each on 8 vCPUs (AMD EPYC).", "single points in four functionals, with PBE0's charges and bond orders, in the DFT code, 2 runs (23 to 24 atoms): 161 to 173 s each on 8 vCPUs (AMD EPYC).", "PBE0-D3(BJ) relaxations and vibrations, in the DFT code (1 atoms): 5 s on 4 vCPUs (Intel Xeon).", "single points in four functionals, with PBE0's charges and bond orders, in the DFT code (1 atoms): 7 s on 4 vCPUs (Intel Xeon).", "CCSD(T) in a triple-zeta basis, and MP2 in a quadruple-zeta one, in the DFT code, 2 runs (23 to 24 atoms): 29 to 47 s each on one H200.", "CCSD(T) in a triple-zeta basis, and MP2 in a quadruple-zeta one, in the DFT code (1 atoms): 4 s on 4 vCPUs (AMD EPYC).", "PBE0-D3(BJ) single points of the two unrelaxed fragments, in the DFT code (23 atoms): 10 s on 8 vCPUs (AMD EPYC)."]}